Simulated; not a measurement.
{"material": "amorphous Si₈₂Al₉Sr₉ oxide", "family": "silicate glasses and oxynitrides", "design": {"base": "Si", "second": "Sr", "second_percent": 9, "third": "Al", "third_percent": 9, "fourth": null, "fourth_percent": 0, "nitrogen": 0}, "nominal_atomic_percent": {"Al": 3.14, "O": 65.1, "Si": 28.62, "Sr": 3.14}, "method": "One cell of this glass, which learned potentials quenched from the melt and DFT then relaxed. One cell's values scatter about the glass's. Springs kept the hot anions from pairing. So fast a quench leaves more disorder than a real glass has, and the composition may really crystallise or unmix. VASP then calculated the cells in r²SCAN+rVV10 at one k-point, without spin. A cell counts as relaxed if no force is over 0.15 eV/Å. A learned potential proposes how the ions follow a strain or a field, and directions in which it slides are pinned. That can leave one cell's modulus a fifth too high. The moduli are Voigt's averages, an upper bound. Neighbours are counted within 1.32 times the cation's usual distance to its three nearest anions, and their means are over the cations. The mean bond length averages each kind of bond's median. The formation energy is from the elements' crystals and molecules, whose runs had their own cutoff and k-meshes, with no correction. The electrons' responses are plain r²SCAN's. The spectrum is of independent electrons on a finer mesh, with the empty bands raised by HSE06's shift. Tauc's line is fitted where α is 30,000 to 200,000 per cm, and no gap is given where it ends well below the cells' lowest transitions. The index is at 633 nm, from ε∞ in a finite field, with that spectrum's dispersion.", "check_against_measurements": {"summary": "Against measurements on dense films and bulk glasses of oxides and oxynitrides, this method's mean error, and its root-mean-square error in a change, were: density 1% low and 5% (45 cases); Young's modulus 18% low and 21% (29 cases); index 1% high and 3% (34 cases); dielectric constant κ 3% low and 37% (76 cases); Tauc gap 13% low and 23% (31 cases, and 1 with no value). Over amorphous materials of all sorts, they were 1% high and 2% for 50 bond lengths, and 1% high and 13% for 53 coordination numbers. No formation energy or thermal conductivity was compared.", "properties": {"density": {"bar": "met", "least_change_taken_as_resolved": "12%"}, "Young's modulus": {"bar": "missed, with an error in a change of 21% (23% among films), against a bar of 11% and 64% for predicting no change", "least_change_taken_as_resolved": "26%"}, "refractive index": {"bar": "missed, with an error in a change of 4.1% among films, against a bar of 3.5% and 19% for predicting no change", "least_change_taken_as_resolved": "7%"}, "dielectric constant κ": {"bar": "missed, with an error in a change of 37% (45% among films), against a bar of 15% and 90% for predicting no change", "least_change_taken_as_resolved": "57%"}, "Tauc gap": {"bar": "missed, with an error in a change of 23%, against a bar of 9% and 39% for predicting no change", "least_change_taken_as_resolved": "26%"}, "mean bond length": {"bar": "missed, with an error in a change of 2.7% among films, against a bar of 2% and 22% for predicting no change", "least_change_taken_as_resolved": "4%"}, "mean coordination number": {"bar": "missed, with an error in a change of 13% (15% among films), against a bar of 10% and 69% for predicting no change", "least_change_taken_as_resolved": "17%"}}}, "atoms_in_the_cell": {"Al": 4, "O": 67, "Si": 29, "Sr": 3}, "density_g_per_cm3": 2.561, "youngs_modulus_gpa": 75.179, "mean_coordination": 4.278, "mean_bond_length_angstrom": 1.782, "formation_energy_ev_per_atom": -3.03, "static_dielectric_constant": 4.794, "refractive_index": 1.518, "tauc_gap_ev": 7.083, "bulk_modulus_gpa": 42.168, "shear_modulus_gpa": 31.25, "electronic_dielectric_constant": 2.278, "hse06_gap_between_levels_at_gamma_ev": 5.853, "failures": [], "structure_from_the_learned_potential": {"cubic_cell_side_angstrom": 11.388, "positions_angstrom": {"Al": [[6.202, 8.164, 9.75], [2.2, 10.155, 8.913], [9.198, 9.319, 10.82], [9.766, 4.813, 5.018]], "O": [[2.849, 5.747, 6.402], [4.564, 4.581, 7.995], [0.347, 6.921, 8.302], [7.507, 8.937, 10.735], [3.547, 10.101, 1.116], [1.917, 5.343, 3.932], [0.835, 6.876, 2.038], [7.429, 4.457, 8.178], [2.311, 11.074, 10.441], [2.688, 5.995, 9.047], [4.127, 3.567, 0.414], [6.579, 10.839, 6.053], [10.34, 11.253, 6.502], [0.305, 7.463, 4.472], [10.235, 4.205, 8.37], [8.918, 11.231, 2.119], [9.43, 4.061, 1.287], [2.094, 8.531, 9.624], [5.94, 9.275, 8.414], [3.05, 6.406, 0.812], [10.254, 8.692, 7.083], [10.981, 2.359, 6.773], [8.108, 1.097, 4.216], [4.105, 4.156, 4.731], [8.782, 6.165, 5.299], [3.602, 10.552, 7.958], [5.412, 9.027, 4.412], [6.861, 3.652, 0.568], [10.657, 9.658, 3.517], [11.199, 4.795, 5.974], [4.334, 1.058, 0.473], [7.322, 8.214, 6.048], [4.965, 7.727, 2.088], [6.419, 3.055, 3.746], [10.771, 5.087, 3.331], [0.875, 6.614, 10.842], [1.622, 3.951, 7.793], [2.024, 1.856, 1.22], [8.714, 4.876, 10.372], [8.408, 1.168, 7.38], [10.205, 9.268, 0.934], [11.105, 1.669, 11.331], [0.201, 11.342, 1.806], [0.698, 10.353, 8.158], [10.413, 1.243, 8.938], [6.528, 2.103, 6.051], [9.209, 11.116, 10.68], [5.939, 0.576, 8.219], [4.937, 10.781, 10.219], [9.102, 6.552, 8.286], [0.869, 9.711, 5.634], [8.639, 2.215, 10.839], [6.25, 5.826, 6.363], [11.223, 2.541, 2.426], [6.166, 6.592, 8.956], [6.309, 0.007, 2.5], [5.144, 4.712, 2.413], [0.791, 4.557, 1.111], [6.615, 6.756, 3.975], [8.738, 3.449, 4.967], [5.534, 5.869, 0.207], [4.773, 8.138, 10.845], [4.042, 2.343, 2.789], [1.902, 9.331, 3.237], [3.979, 6.838, 4.34], [7.862, 9.866, 4.047], [10.2, 8.484, 9.719]], "Si": [[7.303, 6.685, 5.471], [8.413, 3.723, 0.049], [11.247, 9.971, 6.873], [5.25, 7.539, 3.658], [3.707, 11.041, 11.244], [6.896, 0.802, 6.942], [0.034, 3.863, 7.263], [9.86, 1.165, 10.42], [0.654, 9.07, 4.177], [2.955, 4.974, 7.823], [4.558, 7.11, 0.623], [7.708, 11.268, 3.239], [8.864, 5.016, 8.748], [6.824, 9.482, 5.221], [0.649, 6.241, 3.533], [6.053, 5.388, 7.932], [1.526, 7.06, 9.389], [10.876, 4.053, 1.986], [10.037, 1.18, 7.37], [10.278, 7.677, 8.346], [7.501, 2.478, 4.788], [5.078, 10.59, 8.576], [3.237, 5.525, 4.875], [4.932, 3.543, 3.502], [5.46, 4.429, 0.851], [3.581, 2.262, 1.211], [10.277, 10.348, 2.122], [0.458, 1.483, 1.346], [1.478, 6.015, 0.805]], "Sr": [[1.394, 9.146, 0.7], [6.888, 0.076, 0.127], [3.948, 10.716, 3.307]]}}, "structure_relaxed_by_dft": {"cubic_cell_side_angstrom": 11.353, "positions_angstrom": {"Al": [[6.197, 8.137, 9.692], [2.173, 10.135, 8.91], [9.171, 9.257, 10.804], [9.746, 4.837, 5.009]], "O": [[2.848, 5.773, 6.384], [4.566, 4.559, 7.952], [0.35, 6.885, 8.248], [7.482, 8.882, 10.705], [3.549, 9.97, 1.108], [1.929, 5.315, 3.906], [0.811, 6.836, 2.024], [7.416, 4.407, 8.149], [2.307, 11.04, 10.44], [2.694, 5.981, 9.021], [4.109, 3.513, 0.393], [6.509, 10.838, 6.024], [10.29, 11.223, 6.462], [0.313, 7.424, 4.473], [10.225, 4.177, 8.358], [8.904, 11.217, 2.129], [9.388, 4.024, 1.309], [2.06, 8.509, 9.601], [5.952, 9.28, 8.381], [3.026, 6.393, 0.796], [10.196, 8.678, 7.08], [10.967, 2.354, 6.735], [8.109, 1.138, 4.23], [4.129, 4.179, 4.74], [8.786, 6.213, 5.243], [3.585, 10.527, 7.971], [5.393, 9.031, 4.341], [6.828, 3.623, 0.571], [10.623, 9.628, 3.543], [11.177, 4.804, 5.963], [4.323, 0.984, 0.586], [7.248, 8.201, 6.029], [4.98, 7.694, 2.023], [6.428, 3.087, 3.704], [10.742, 5.051, 3.337], [0.849, 6.563, 10.793], [1.642, 3.937, 7.757], [2.014, 1.838, 1.238], [8.692, 4.844, 10.348], [8.363, 1.199, 7.323], [10.145, 9.203, 0.965], [11.077, 1.652, 11.292], [0.208, 11.272, 1.795], [0.672, 10.355, 8.154], [10.349, 1.253, 8.893], [6.457, 2.129, 6.016], [9.201, 11.052, 10.65], [5.906, 0.611, 8.205], [4.944, 10.769, 10.211], [9.072, 6.509, 8.245], [0.873, 9.659, 5.651], [8.605, 2.185, 10.817], [6.269, 5.772, 6.309], [11.175, 2.499, 2.443], [6.175, 6.577, 8.882], [6.301, 0.049, 2.524], [5.097, 4.722, 2.381], [0.784, 4.51, 1.113], [6.599, 6.751, 3.933], [8.7, 3.49, 5.021], [5.491, 5.83, 0.143], [4.742, 8.102, 10.737], [4.024, 2.361, 2.811], [1.901, 9.294, 3.235], [3.963, 6.851, 4.296], [7.857, 9.865, 4.064], [10.18, 8.417, 9.71]], "Si": [[7.288, 6.681, 5.429], [8.379, 3.695, 0.064], [11.197, 9.95, 6.864], [5.236, 7.537, 3.598], [3.704, 10.963, 11.242], [6.844, 0.834, 6.912], [0.054, 3.855, 7.238], [9.83, 1.146, 10.385], [0.661, 9.03, 4.186], [2.966, 4.969, 7.79], [4.535, 7.088, 0.567], [7.705, 11.27, 3.26], [8.845, 4.976, 8.724], [6.776, 9.477, 5.198], [0.651, 6.208, 3.525], [6.055, 5.352, 7.882], [1.515, 7.031, 9.353], [10.837, 4.014, 1.999], [9.993, 1.194, 7.319], [10.243, 7.637, 8.32], [7.474, 2.516, 4.787], [5.068, 10.579, 8.569], [3.24, 5.538, 4.857], [4.929, 3.566, 3.493], [5.424, 4.407, 0.824], [3.569, 2.237, 1.237], [10.243, 10.298, 2.138], [0.453, 1.454, 1.351], [1.46, 5.972, 0.793]], "Sr": [[1.374, 9.08, 0.718], [6.887, 0.078, 0.162], [3.932, 10.738, 3.265]]}}, "run_times": ["melt and quench on the learned potential PET-MAD-S 1.6 (with VASP's single points, to correct its pressure), 6 runs (98 to 103 atoms): 4,877 to 6,421 s each on 4 vCPUs (AMD EPYC).", "r²SCAN+rVV10 relaxation in VASP, 6 runs (98 to 103 atoms): 148 to 452 s each on 16 vCPUs (AMD EPYC, Intel Xeon).", "r²SCAN response to a field in VASP, 4 runs (98 to 103 atoms): 1,040 to 1,804 s each on 16 vCPUs (AMD EPYC).", "r²SCAN+rVV10 force constants in VASP, 4 runs (98 to 103 atoms): 420 to 1,014 s each on 16 vCPUs (AMD EPYC, Intel Xeon).", "r²SCAN+rVV10 elastic constants in VASP, 6 runs (98 to 103 atoms): 648 to 1,150 s each on 16 vCPUs (AMD EPYC, Intel Xeon).", "HSE06 levels in VASP, 4 runs (98 to 103 atoms): 115 to 216 s each on 16 vCPUs (AMD EPYC, Intel Xeon).", "r²SCAN optical spectrum in VASP, 4 runs (98 to 103 atoms): 339 to 743 s each on 16 vCPUs (AMD EPYC, Intel Xeon).", "r²SCAN response to a field in VASP (again, by damped steps, as the Born charges had missed their sum rule) (103 atoms): 2,386 s on 16 vCPUs (AMD EPYC)."]}